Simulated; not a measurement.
{"formula": "Y2Ni2In", "space_group": "Cmmm", "property": "optical response and colour of a metal", "method": {"name": "r²SCAN", "program": "dft", "known_error": "In our tests on 21 metals, its reflectance near 633 nm missed the measured one by 4 percentage points in the median, but by 19 to 28 in copper, TiN and AuAl₂, and in an earlier test by 38 in VN."}, "notes": ["The spectrum is that of independent particles, without local fields or spin–orbit coupling. The free electrons' damping isn't calculated, but taken as 0.1 eV. The transitions between bands are smeared by 0.1 eV, and their lifetimes, which would smooth peaks and dips, are left out.", "A reflectance is a flat surface's at normal incidence, and the colour is that of its mirror reflection in daylight. They and ε are means over polarisations. The film is free-standing and has that mean ε, and the sunlight is AM1.5G. The sphere is far smaller than the wavelength, and a value for a range is a mean over photon energy.", "The lowest plasmon is taken as the first energy at which ε₁ rises through zero with an ε₂ under 2, or under 5 if that zero is sharp. The strongest peak of energy loss can lie far higher. Over 8 eV ε₁ often grazes zero, so the plasmon can be many eV wide, and another zero could have counted. Its energy hasn't been tested against measurement."], "structure": {"cell": {"a": 3.868, "b": 14.222, "c": 3.697}, "sites": [["Y", "4i", 0, 0.1374, 0], ["Ni", "4j", 0, 0.2995, 0.5], ["In", "2c", 0.5, 0, 0.5]], "relaxed_in": "r²SCAN", "starting_structure": "a calculated one from the Materials Project"}, "values": {"unscreened_plasma_energy_of_free_electrons_eV": 4.37, "least_unscreened_plasma_energy_over_polarisations_eV": 2.66, "polarisation_of_plasmon_and_onset": "along a", "lowest_plasmon_eV": 13.36, "interband_onset_eV": null, "reflectance_percent": {"450 nm": 49, "550 nm": 52, "633 nm": 56, "650 nm": 57}, "permittivity_at_633_nm": {"ε1": -4.6, "ε2": 16}, "interband_ε2": {"0.5 eV": 61, "0.75 eV": 46, "1 eV": 26, "1.25 eV": 22, "1.5 eV": 22, "2 eV": 15, "3 eV": 12, "5 eV": 6.4}, "plasmonic_quality_−ε1/ε2_at_633_nm": 0.3, "colour_CIELAB": {"L*": 77, "a*": 2, "b*": 4, "C*": 4}, "sunlight_absorbed_by_an_opaque_piece_percent": 41, "daylight_through_a_10_nm_film_percent": 30, "width_of_hyperbolic_range_eV": 0.0, "absorption_of_a_small_sphere_in_water_um2_per_um3": {"400 to 700 nm": 19, "700 to 1350 nm": 6.1}, "mean_interband_ε2_from_800_to_2500_nm": 34}, "ground_state": {"method": "r²SCAN", "program": "dft", "energy_above_hull_meV_per_atom": 0, "magnetic_order": "none"}, "notes_on_the_results": {"notes": ["The free electrons' plasma energy is 4.37 eV (5.2 along a, 2.7 along b and 4.8 along c). The plasmon is given for light polarised along a, where the crystal conducts best. With the transitions between bands, the lowest plasmon lies at 13.36 eV, where that polarisation's ε₁ rises through zero and ε₂, with the free electrons' part, is 0.52.", "For light polarised along a, the ε₂ of the transitions between bands is already over 1 at 0.3 eV, the lowest energy that is looked at, so no onset is given. A clear window, in which it stays under 1 just above the plasmon, is looked for only where the plasmon lies under 5 eV.", "At 633 nm, by axis, ε is −3.3 + 15i along a, 0.52 + 15i along b and −11 + 16i along c. Depending on the polarisation, it reflects 54% along a, 48% along b and 67% along c, a contrast of 18 points by the unrounded values.", "The absorption of a small sphere of it in water has no strong, clear peak between 0.5 and 5 eV, but rises to 83 μm² per μm³ by 5 eV. The sphere's plasmon needs ε₁ near −3.5 and a small ε₂.", "From 1.83 eV to 2.53 eV, ε₁ is negative for one polarisation and positive for another, and that is the widest of several such stretches. But to count as hyperbolic it has to be larger in size than ε₂ in both, and no such range is 0.05 eV wide. Within that stretch it comes nearest at 2.36 eV, where ε is −0.52 + 15i along a, 1.6 + 14i along b and −5.3 + 11i along c."]}, "run_times": {"this_property": ["r²SCAN single point with independent-particle optics (5 atoms, 540 k-points, 50 empty bands): 13 min on 4 vCPUs (Intel Xeon)."]}}